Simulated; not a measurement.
{"formula": "C14H12ClCoN11", "space_group": "P2_1", "property": "band gap", "method": {"name": "HSE06, without phonons or spin–orbit coupling", "program": "dft", "known_error": "In our tests on 44 magnetic insulators of 3d metals, HSE06 missed the measured gap, mostly an edge of absorption, by 0.7 eV on average, and was usually too wide."}, "notes": ["HSE06's band edges were sought on its k-mesh, at points where the ground state's bands lie at or near their edges, and where its own levels pointed to a narrower gap. So a place that symmetry doesn't fix is usually taken from those bands, and is only rough.", "Excitations within a partly filled d shell can absorb light far below this gap.", "Coordinates of k are in the reciprocal axes of the conventional cell.", "The remaining notes are on the crystal's structure and ground state.", "r²SCAN+rVV10 can choose the wrong magnetic order, or give one to a crystal that really has none."], "values": {"band_gap_eV": 4.08, "gap_type": "indirect", "valence_top_at": "zone-boundary point k = (0.5, 0, 0)", "conduction_bottom_at": "zone-boundary point k = (0.5, 0.5, −0.5)", "least_direct_gap_eV": 4.13, "least_direct_gap_at": "near k = (0.33, 0, −0.5)"}, "structure": {"cell": {"a": 7.885, "b": 13.644, "c": 8.059, "beta": 111.52}, "sites": [["Co", "2a", 0.1533, -0.0003, 0.1031], ["C", "2a", 0.0027, 0.5298, 0.6264], ["C", "2a", 0.0836, 0.8568, 0.7517], ["C", "2a", 0.0976, 0.6677, 0.1513], ["C", "2a", 0.1248, 0.1413, 0.5767], ["C", "2a", 0.1158, 0.4556, 0.7382], ["C", "2a", 0.1777, 0.8442, 0.6398], ["C", "2a", 0.2182, 0.1338, 0.4632], ["C", "2a", 0.2055, 0.354, 0.9583], ["C", "2a", 0.2647, 0.8054, 0.2582], ["C", "2a", 0.3087, 0.9583, 0.8361], ["C", "2a", 0.3231, 0.3452, 0.869], ["C", "2a", 0.3629, 0.6406, 0.9256], ["C", "2a", 0.4238, 0.0327, 0.9455], ["C", "2a", 0.4825, 0.6362, 0.8377], ["N", "2a", 0.0056, 0.6119, 0.0474], ["N", "2a", 0.0149, 0.5747, 0.4823], ["N", "2a", 0.0767, 0.4235, 0.8763], ["N", "2a", 0.1378, 0.064, 0.3367], ["N", "2a", 0.1661, 0.9282, 0.8737], ["N", "2a", 0.1978, 0.7225, 0.2808], ["N", "2a", 0.2644, 0.4102, 0.73], ["N", "2a", 0.3282, 0.8827, 0.2538], ["N", "2a", 0.3199, 0.9094, 0.6951], ["N", "2a", 0.3851, 0.0686, 0.0812], ["N", "2a", 0.4248, 0.5745, 0.063], ["H", "2a", 0.0393, 0.3205, 0.2526], ["H", "2a", 0.1103, 0.5578, 0.4276], ["H", "2a", 0.147, 0.1862, 0.6928], ["H", "2a", 0.1554, 0.7955, 0.5286], ["H", "2a", 0.209, 0.316, 0.0767], ["H", "2a", 0.2404, 0.6826, 0.8997], ["H", "2a", 0.3389, 0.1727, 0.4681], ["H", "2a", 0.3238, 0.4242, 0.6381], ["H", "2a", 0.3665, 0.5553, 0.1535], ["H", "2a", 0.4168, 0.9221, 0.6399], ["H", "2a", 0.4428, 0.3008, 0.8937], ["H", "2a", 0.4776, 0.6758, 0.7203], ["Cl", "2a", 0.3388, 0.4804, 0.3859]], "relaxed_in": "r²SCAN+rVV10", "starting_structure": "a measured one from the Crystallography Open Database"}, "ground_state": {"method": "r²SCAN+rVV10", "program": "dft", "energy_above_hull_meV_per_atom": 184, "band_gap_eV": 1.79, "magnetic_order": "antiferromagnetic"}, "notes_on_the_results": {"notes": ["The remaining notes are on the crystal's structure and ground state.", "The spins lie 7.2 Å or more apart and hardly couple, so they would be paramagnetic at all but the lowest temperatures."]}, "run_times": {"this_property": ["HSE06 single point with band energies (78 atoms, 12 k-points, bands at 6 k-points, spin-polarised): 2.3 min on 32 vCPUs (AMD EPYC)."]}}